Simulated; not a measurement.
{"formula": "NbFe2", "space_group": "P6_3/mmc", "property": "relaxed structure and ground state", "method": {"name": "vdW-DF-cx", "program": "VASP 6.6.1", "in_general": "The crystal is relaxed with density functional theory in VASP, a plane-wave PAW code, using vdW-DF-cx, a nonlocal van der Waals functional, with spin. DFT starts from a learned potential's guess (PET-MAD or PET-OMat) where that lies near the starting structure, and from the starting structure too where the guess goes far. A few collinear magnetic orders are tried wherever a moment survives, and the relaxation keeps the starting symmetry unless such an order lowers it. All this is at 0 K, for perfectly ordered crystals, without zero-point energy, spin–orbit coupling or a Hubbard U. VASP gives the energies, forces and stresses, and our own optimiser moves the atoms and the cell, with the stress corrected for the finite cutoff.", "caveats": ["This functional's exchange is a GGA's, which makes a magnetic insulator's gap far too narrow, or closes it. In our test rev-vdW-DF2 gave NiCl₂ 1.0 eV, where HSE06 gave 4.2."]}, "notes": ["This functional's exchange is a GGA's, which makes a magnetic insulator's gap far too narrow, or closes it. In our test rev-vdW-DF2 gave NiCl₂ 1.0 eV, where HSE06 gave 4.2."], "structure": {"cell": {"a": 4.713, "c": 7.766}, "sites": [["Nb", "4f", "1/3", "2/3", 0.0661], ["Fe", "2a", 0, 0, 0], ["Fe", "6h", 0.8292, 0.6584, 0.25]], "relaxed_in": "vdW-DF-cx", "starting_structure": "a calculated one from the Materials Project", "before_relaxation": {"space_group": "P6_3/mmc", "cell": {"a": 4.777, "c": 8.078}, "sites": [["Nb", "4f", "1/3", "2/3", 0.0669], ["Fe", "2a", 0, 0, 0], ["Fe", "6h", 0.8297, 0.6594, 0.25]]}}, "values": {"volume_Å3_per_atom": 12.45, "density_g_per_cm3": 9.1, "formation_energy_eV_per_atom": -0.186, "band_gap_eV": 0.0, "magnetic_order": "ferrimagnetic", "net_spin_moment_μB_per_formula_unit": 0.41, "largest_atomic_spin_moment_μB": 1.04}, "notes_on_the_results": {"notes": ["Relaxed NbFe₂: space group P6_3/mmc, 12 atoms in the primitive cell, 12.45 Å³ per atom, 9.10 g/cm³", "Neighbours: Nb has 12 Fe (6 at 2.76, 3 at 2.77 and 3 at 2.79 Å) and 4 Nb (1 at 2.86 and 3 at 2.91 Å). Fe1 has 6 Fe at 2.39 Å and 6 Nb at 2.77 Å [icosahedron]. Fe2 has 6 Fe (2 at 2.30, 2 at 2.39 and 2 at 2.41 Å) and 6 Nb (4 at 2.76 and 2 at 2.79 Å) [icosahedron].", "Formation energy: −0.186 eV per atom, from bcc Nb (space group Im-3m) and ferromagnetic bcc Fe (space group Im-3m).", "Magnetism: undecided, since the lowest states are too close to rank with confidence. One has opposed spins and no net moment, and the results here are for another, which is ferrimagnetic, with a net moment of 0.41 μB per formula unit (μ₀M = 0.128 T). Spins are parallel out to 2.30 Å, and opposed in all of the Fe1–Fe2 pairs at 2.39 Å and in none of the Fe2–Fe2 pairs at 2.41 Å. The moments within atomic spheres, whose radii are about 0.4 of each atom's shortest bond and so grow with it, are Nb −0.10, Fe1 −1.04, Fe2 0.72 μB.", "This is the lowest state found from 30 collinear starts. On the structure relaxed from parallel spins, rougher runs with fewer k-points give the states these energies in meV per Fe, by the share of pairs that are opposed: this order (all of Fe1–Fe2 at 2.39 Å and none of Fe2–Fe2 at 4.13 Å), 0; all of Fe2–Fe2 at 4.13 Å (1.0 μB on only 3/4 of the Fe), +5.5; 1/3 of Fe1–Fe2 at 2.39 Å and 2/3 of Fe2–Fe2 at 4.13 Å, +7.6. Some spins of a parallel start turned over by themselves, so there is no relaxed parallel state to compare with. The list leaves out further states, from +8.0 up.", "Band gap (vdW-DF-cx): none, so it is a metal. The density of states at the Fermi level, averaged over about 0.1 eV, is 0.92 per eV per atom. Its spin polarisation is 12%, in favour of the majority spin."]}, "run_times": {"this_calculation": ["VASP, vdW-DF-cx single point, 34 runs (12 atoms): from 2.4 min (48 k-points, spin-polarised, light settings) to 45 min (405 k-points, spin-polarised) on 16 vCPUs, summing to 5.9 h.", "VASP, vdW-DF-cx single point, 5 runs (24 atoms, spin-polarised): from 21 min to 2.6 h (both of those: 96 k-points, light settings) on 32 vCPUs, summing to 7.1 h.", "The learned potential PET-OMat, finite-difference Hessian to precondition DFT's relaxation, 14 runs: from 8 s (12 atoms) to 13 s (24 atoms) on 4 vCPUs (AMD EPYC), summing to 2.5 min.", "VASP, vdW-DF-cx relaxation, 9 runs (12 atoms, spin-polarised): from 17 min (405 k-points, 3 steps) to 2.4 h (144 k-points, 7 steps) on 16 vCPUs, summing to 6.6 h.", "VASP, vdW-DF-cx relaxation, 3 runs (24 atoms, spin-polarised): from 2.9 h (72 k-points, 10 steps) to 9.3 h (72 k-points, 13 steps) on 32 vCPUs (AMD EPYC), summing to 17 h.", "VASP, vdW-DF-cx single point, with its SCF unconverged (24 atoms, 96 k-points, spin-polarised, light settings): 2.0 h on 32 vCPUs (AMD EPYC).", "VASP, check of an input that wasn't run, unfinished: 2 s on 32 vCPUs (Intel Xeon).", "VASP, check of an input that wasn't run, unfinished: 1 s on 16 vCPUs (AMD EPYC).", "VASP, vdW-DF-cx relaxation, unfinished (12 atoms, 196 k-points, spin-polarised): 6.0 h on 16 vCPUs (AMD EPYC).", "VASP, vdW-DF-cx relaxation, unfinished (24 atoms, 72 k-points, spin-polarised): 10 h on 32 vCPUs (Intel Xeon).", "VASP, vdW-DF-cx relaxation, with its SCF unconverged (12 atoms, 144 k-points, spin-polarised): 68 min on 16 vCPUs (Intel Xeon).", "VASP, vdW-DF-cx single point with band energies (12 atoms, 405 k-points, bands at 88 k-points, spin-polarised): 30 min on 16 vCPUs (AMD EPYC).", "Together these used 1470 vCPU-hours."]}}